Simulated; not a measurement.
{"formula": "MnCu4Al", "space_group": "Cmmm", "property": "relaxed structure and formation energy", "method": {"name": "r²SCAN", "program": "dft", "known_error": "On magnetic metals in our tests, it missed measured formation enthalpies by 0.08 eV per atom and volumes by 2% on average. Its competing phases and elements may have used any of our builds. Put on one zero, their energies agreed within 0.13 meV per atom in nine of ten, but about one magnetic run in fifty ended in another state."}, "notes": ["A learned potential took the relaxation's first steps, and DFT finished it. No distortion of lower symmetry was looked for, except any that an order of spins or orbitals brings, so the crystal may be unstable against one.", "The hull is built from a list of measured and predicted phases of these elements, in the same method. Most of those were relaxed by a learned potential and then loosely by DFT, which in a few left the potential's cell as it was.", "In our tests the cohesive energies of 22 transition metals missed by 0.4 eV per atom on average, and a compound carries its elements' errors in proportion.", "The states at the Fermi level are averaged over about 0.1 eV.", "A label such as Cu1 counts that element's sites, in the structure's order.", "The formation energy is relative to antiferromagnetic δ-Mn (lower in r²SCAN than its usual form), fcc Cu and fcc Al.", "Our list of phases has no other structure of this formula, so none was compared.", "r²SCAN can give a metal moments that are too large, or that the real one lacks, and can choose the wrong order."], "values": {"formation_energy_eV_per_atom": -0.153, "energy_above_hull_meV_per_atom": 14, "cohesive_energy_eV_per_atom": 3.89, "band_gap_eV": 0.0, "states_at_fermi_level_per_eV_per_atom": 0.26, "unenhanced_sommerfeld_coefficient_mJ_per_K2_per_mol_of_atoms": 0.62, "density_g_per_cm3": 7.52, "volume_Å3_per_atom": 12.37, "magnetic_order": "ferromagnetic", "kind_of_order_is_decided_in_this_method": true, "net_moment_μB_per_formula_unit": 3.8, "dimensions_of_bonding": 3, "is_polar": false, "nearest_neighbours_Å": {"Cu–Cu": 2.49, "Cu–Al": 2.54, "Mn–Cu": 2.54}, "neighbours": {"Mn": "10 Cu (4 at 2.54, 4 at 2.55 and 2 at 2.72 Å) and 4 Al at 3.00 Å", "Cu1": "5 Cu (2 at 2.50, 2 at 2.51 and 1 at 2.77 Å), 2 Al at 2.54 Å and 3 Mn (2 at 2.54 and 1 at 2.72 Å)", "Cu2": "5 Cu (2 at 2.49, 2 at 2.50 and 1 at 2.81 Å), 2 Mn at 2.55 Å and 3 Al (2 at 2.55 and 1 at 2.70 Å)", "Al": "10 Cu (4 at 2.54, 4 at 2.55 and 2 at 2.70 Å) and 4 Mn at 3.00 Å"}, "lowest_mixture_of_other_formulas": [{"formula": "Cu5Al", "space_group": "P-62m", "share_of_atoms": 0.5, "formation_energy_eV_per_atom": -0.137, "structure_is_from": "Alexandria"}, {"formula": "Mn2Cu3Al", "space_group": "R-3m", "share_of_atoms": 0.5, "formation_energy_eV_per_atom": -0.197, "structure_is_from": "the Materials Project"}], "energy_above_that_mixture_meV_per_atom": 14}, "structure": {"cell": {"a": 4.251, "b": 8.22, "c": 4.248}, "sites": [["Mn", "2a", 0, 0, 0], ["Cu", "4i", 0, 0.3314, 0], ["Cu", "4j", 0, 0.1709, 0.5], ["Al", "2c", 0.5, 0, 0.5]], "relaxed_in": "r²SCAN", "before_relaxation": {"source": "a calculated one from the Alexandria database", "space_group": "Cmmm", "cell": {"a": 4.291, "b": 8.251, "c": 4.291}, "sites": [["Mn", "2a", 0, 0, 0], ["Cu", "4i", 0, 0.332, 0], ["Cu", "4j", 0, 0.1693, 0.5], ["Al", "2c", 0.5, 0, 0.5]]}}, "run_times": {"relaxation_and_ground_state": ["The learned potential PET-OMat, first guess at the structure, which DFT may not use (6 atoms): 11 s on 4 vCPUs (AMD EPYC).", "r²SCAN single point, 7 runs (spin-polarised): from 8 s (6 atoms, 128 k-points) to 29 s (6 atoms, 1,152 k-points) on 4 vCPUs (AMD EPYC), summing to 2.4 min.", "r²SCAN single point, 5 runs (spin-polarised): from 10 s (12 atoms, 256 k-points, light settings) to 37 s (24 atoms, 288 k-points) on 16 vCPUs (AMD EPYC), summing to 91 s.", "r²SCAN relaxation, 5 runs (spin-polarised): from 14 s (6 atoms, 560 k-points, 7 steps) to 36 s (24 atoms, 140 k-points, 6 steps) on 16 vCPUs (AMD EPYC), summing to 1.8 min.", "r²SCAN single point with band energies (6 atoms, 1,152 k-points, bands at 453 k-points, spin-polarised): 13 s on 16 vCPUs (AMD EPYC).", "Together these used 66 vCPU-minutes."]}}